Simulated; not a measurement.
{"formula": "ZrAgZn10", "space_group": "Pmmm", "property": "electric field gradients and quadrupole couplings", "method": {"name": "r²SCAN", "program": "dft", "known_error": "In our tests on 74 crystals, 83 quadrupole couplings of various elements lay typically 10% from the measured ones, and within 25% four times in five, though small ones can be far off."}, "notes": ["The gradients are for atoms at rest. Vzz is the tensor's principal value of largest size. A coupling is the size of eQVzz/h, for the isotope's tabulated quadrupole moment Q (Stone, IAEA, INDC(NDS)-0833, 2021). A site's number counts its element's sites in the structure's order."], "caution": "Some of these results are doubtful; see the notes after them.", "values": {"sites": {"Zr": {"Vzz_1e21_V_per_m2": -3.35, "asymmetry": 0.8, "isotope": "91Zr", "quadrupole_coupling_size_MHz": 14.3, "highest_NQR_line_MHz": 3.9}, "Ag": {"Vzz_1e21_V_per_m2": 3.44, "asymmetry": 0.05}, "Zn1": {"Vzz_1e21_V_per_m2": 7.11, "asymmetry": 0.27, "Vzz_axis": "along b", "isotope": "67Zn", "quadrupole_coupling_size_MHz": 21.0, "highest_NQR_line_MHz": 6.2}, "Zn2": {"Vzz_1e21_V_per_m2": -2.32, "asymmetry": 0.5, "Vzz_axis": "along b", "isotope": "67Zn", "quadrupole_coupling_size_MHz": 6.84, "highest_NQR_line_MHz": 1.96}, "Zn3": {"Vzz_1e21_V_per_m2": 3.22, "asymmetry": 0.19, "Vzz_axis": "along b", "isotope": "67Zn", "quadrupole_coupling_size_MHz": 9.5, "highest_NQR_line_MHz": 2.83}, "Zn4": {"Vzz_1e21_V_per_m2": 3.28, "asymmetry": 0.03, "Vzz_axis": "along c", "isotope": "67Zn", "quadrupole_coupling_size_MHz": 9.68, "highest_NQR_line_MHz": 2.9}, "Zn5": {"Vzz_1e21_V_per_m2": 1.84, "asymmetry": 0.62, "Vzz_axis": "at 77° to its shortest bond (to Zn)", "isotope": "67Zn", "quadrupole_coupling_size_MHz": 5.42, "highest_NQR_line_MHz": 1.53}}}, "structure": {"cell": {"a": 4.174, "b": 5.016, "c": 8.867}, "sites": [["Zr", "1a", 0, 0, 0], ["Ag", "1g", 0, 0.5, 0.5], ["Zn", "1d", 0.5, 0, 0.5], ["Zn", "1f", 0.5, 0.5, 0], ["Zn", "2q", 0, 0, 0.3408], ["Zn", "2r", 0, 0.5, 0.1832], ["Zn", "4v", 0.5, 0.2403, 0.2372]], "relaxed_in": "r²SCAN", "starting_structure": "a calculated one from the Alexandria database"}, "ground_state": {"method": "r²SCAN", "program": "dft", "energy_above_hull_meV_per_atom": 78, "magnetic_order": "none"}, "notes_on_the_results": {"notes": ["At Zn5, a coarser mesh of k-points changes the gradient by 5%.", "At Zr and Ag, a coarser mesh of k-points may change the gradient by up to a quarter, or by 0.04 × 10²¹ V/m² where it is small.", "Where the asymmetry is near 1, Vzz's sign and axis say little."]}, "run_times": {"this_property": ["r²SCAN single point with electric field gradients (12 atoms, 990 k-points): 27 s on 16 vCPUs (Intel Xeon).", "r²SCAN single point with electric field gradients (12 atoms, 448 k-points): 59 s on 4 vCPUs (Intel Xeon).", "Together these used 11 vCPU-minutes."]}}